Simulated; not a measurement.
{"formula": "La2PdPtZn4", "space_group": "Amm2", "property": "surface energy and work function", "of": {"face": "(0 0 1)", "terminations": ["La, with 2 Zn at 0.71 Å and Pd at 1.38 Å beneath it as cut", "La, with 2 Zn at 0.72 Å and Pt at 1.40 Å beneath it as cut"]}, "method": {"name": "r²SCAN on a slab", "program": "dft", "known_error": "In our r²SCAN tests, work functions were 0.2 eV too low on average and up to 0.7 (37 faces of 16 crystals), and five elements' mean surface energies within 21% of measurement; compounds' are untested."}, "notes": ["The surface stress is rough: in our test on one face of a metal, it went from 0.8 to 1.9 N/m with the mesh and the thickness.", "The slab's two sides differ, so its energy and stress are their means, and any pair of numbers is in the order of the terminations.", "The slab is bare and stoichiometric. A learned potential (PET-OMat) chose its cut and starting positions, from which r²SCAN relaxed it, with its middle held. A reconstruction may have been missed, and no other thickness was tried.", "The values leave out spin–orbit coupling."], "structure": {"cell": {"a": 7.308, "b": 4.361, "c": 9.996}, "sites": [["La", "2a", 0, 0, 0], ["La", "2b", 0.5, 0, 0.1442], ["Pd", "2a", 0, 0, 0.2824], ["Pt", "2b", 0.5, 0, 0.8596], ["Zn", "4c", 0.1897, 0, 0.7148], ["Zn", "4c", 0.3086, 0, 0.4279]], "relaxed_in": "r²SCAN", "starting_structure": "a calculated one from the Open Quantum Materials Database", "slab": {"atoms": 24, "thickness_A": 15.0, "surface_cell": {"a": 4.36, "b": 7.31, "gamma": 90.0}}}, "values": {"mean_surface_energy_J_per_m2": 1.05, "work_function_eV": [2.55, 2.62], "mean_tensile_surface_stress_averaged_over_directions_N_per_m": 1.2, "outer_atoms_move_out_from_slab_middle_A": [{"La": -0.09}, {"La": -0.09}]}, "ground_state": {"method": "r²SCAN", "program": "dft", "energy_above_hull_meV_per_atom": 12, "magnetic_order": "none"}, "notes_on_the_results": {"notes": ["The cut breaks 25.1 La–Zn (3.36 to 3.37 Å), 6.3 La–La (3.93 Å), 6.3 Zn–Zn (3.00 Å), 3.1 La–Pd (2.82 Å) and 3.1 La–Pt (2.84 Å) bonds per nm², for the two new faces together."]}, "run_times": {"this_property": ["The learned potential PET-OMat, first guess at the structure, which DFT may not use (8 atoms): 10 s on 4 vCPUs (Intel Xeon).", "The learned potential PET-OMat, screening and relaxations of candidate slabs, 3 runs (at most 112 atoms): from 44 s (1 face) to 3.5 min (13 faces) on 16 vCPUs, summing to 5.0 min.", "r²SCAN relaxation in a fixed cell, 5 runs (cell with vacuum): from 30 s (16 atoms, 81 k-points, 5 steps) to 2.6 min (48 atoms, 27 k-points, 5 steps) on 16 vCPUs (AMD EPYC), summing to 5.7 min.", "r²SCAN single point, 10 runs: from 18 s (8 atoms, 1,352 k-points) to 2.4 min (48 atoms, 52 k-points, cell with vacuum) on 16 vCPUs, summing to 11 min.", "Together these used 5.8 vCPU-hours.", "These runs were for 5 cuts of its faces together."]}}